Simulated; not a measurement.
{"subject": "Diffusion of P along the coincidence interface of Rh(111) with Ta-terminated WC-type TaN(0001)", "series": ["Solutes and the host's own atoms diffusing along the coincidence interface of Rh(111) with Ta-terminated WC-type TaN(0001), in which the moving element changes", "Diffusion of P along interfaces of Rh (fcc), in which the liner or cap changes"], "method": "Plane-wave PAW r²SCAN, at a cutoff of 510 eV, with no spin–orbit coupling, zero-point energy, tunnelling or entropy. The periodic cell has 187 sites and one defect, 10.7 Å from its images. Its size is fixed, as are the atoms at its second interface, 13.3 Å away through the Rh and 10.9 Å on the other side. The perfect crystal's cell has 108 sites, and meshes that are about as dense. A learned potential proposed the defect's forms and the hops between them, some of several atoms at once, from 4.5 Å into the Rh, where heights are negative, to 1.0 Å beyond the interface. The guest wasn't tried on the sites of the TaN or inside that, where it may lie lower. An optimiser of ours then relaxed on r²SCAN's forces the forms that might be lowest, and the forms and saddles of the lowest routes, aiming at 0.03 eV/Å, on 4 k-points and with a Gaussian smearing of 0.25 eV. Those runs had no spin. For some lesser hop it found only a path that stays under the route's top, and no saddle. Hops in which atoms pass from site to site in a ring round the cell were left out. Each relaxed hop was traced from end to end, in steps that move no atom by more than about 1 Å, so a short one may have no points but its ends and its top. No frequencies were calculated. Each energy is a single point on 25 k-points, with a search for lower electronic states, extrapolated from a smearing of 0.15 eV. There the program solves a few k-points and interpolates to the rest, and the search's trials take a coarser mesh. The other methods are such single points on r²SCAN's deciding structures, on 25 k-points, scaled to their own volume of Rh: PBEsol (480 eV, lengths × 0.9943) and RPBE (480 eV, lengths × 1.0142). Lengths, charges and moments are r²SCAN's. A route is a chain of hops that carries P on without end, at least partly along the named direction, and its migration barrier is its highest point over that defect's lowest form. A guest and its vacancy or extra atom travel together, within about half the cell's width, so routes on which they part are left out. Each activation energy counts from the lowest state in its own cell, so where the interface binds the mover it can have a higher one than the crystal and still carry more. An activation energy adds the cost of forming that defect from the lowest state of P in the same cell, with the host's atoms taken from or given to the perfect crystal.", "known_errors": "In random cases without a gap, a second search, twice as hard and on another potential, changed the easiest direction's value by 0.03 eV on average (2% of the mean value), and by over 0.1 eV in 4 of 32, and the other direction's by 0.02 eV on average (1% of the mean value), and by over 0.1 eV in 3 of 32. In tests, mostly of metals' grain boundaries, a new search in a cell of about twice the area changed the easiest direction's value by 0.15 eV on average (8% of the mean value), and by over 0.1 eV in 7 of 12, and the other direction's by 0.13 eV on average (6% of the mean value), and by over 0.1 eV in 3 of 11. One ordered boundary or interface at 0 K isn't a real one, which is more disordered and has many routes.", "lab_check": "This sort missed its lab check, of activation energies along wires' interfaces. Differences between liners or caps were off by 0.39 eV, or 128% of their measured size. Real liners and caps are often amorphous, and ours are crystals.", "clean_interface": {"method": "r²SCAN", "surface_cells_of_wire_and_partner": [16, 13], "angle_between_their_shortest_lattice_vectors_deg": 13.9, "wire_strain_percent": 0, "partner_principal_strains_percent": [1.5, 1.5], "wire_thickness_A": 13.3, "partner_thickness_A": 10.9, "wire_atoms_in_a_full_layer": 16, "wire_atoms_added_at_the_interface": 0, "wires_outer_layers": [{"atoms": 16, "spacing_from_the_partners_first_layer_A": 2.23}], "pairs_across_the_interface": {"Rh-N": {"shortest_A": 3.6}, "Rh-Ta": {"shortest_A": 2.46, "within_3.74_A": {"pairs_per_nm2": 54.0, "mean_A": 2.97}}}, "work_of_separation_J_m2": 5.8, "work_of_parting_one_layer_within_the_wire_J_m2": 3.48, "found_by": "learned potentials' searches over translations and the number of the wire's atoms, with the lowest forms relaxed in r²SCAN. The orientation and termination were chosen, and the interface was kept sharp."}, "doubts": ["Some of these results are doubtful; see the notes after them."], "in_the_perfect_crystal": [{"defect": "P on a site", "searched": {"PET-MAD": {"starts": 5, "forms": 1}, "r²SCAN": {"forms": 1}}, "forms": [{"form": "A", "P": {"neighbours_A": {"Rh": [2.61, 2.62, 2.63, 2.64, 2.65, 2.67, 2.67, 2.68, 2.68, 2.7, 2.71, 2.71]}, "next_atom_beyond_those_A": 3.76, "Voronoi_volume_A3": 13.4, "from_the_nearest_Rh_site_A": 0.06, "Bader_charge_e": -0.1}, "over_the_lowest_form_eV": {"r²SCAN": 0.0}}], "lowest_form_over_the_lowest_state_of_P_here_eV": {"r²SCAN": 0.0, "PBEsol": 0.0, "RPBE": 0.0}}, {"defect": "P in place of Rh, with one Rh vacancy", "searched": {"PET-MAD": {"starts": 20, "forms": 6, "paths": 21}, "r²SCAN": {"forms": 1, "paths": 2, "further_tops_looked_at": 1}}, "forms": [{"form": "A", "P": {"neighbours_A": {"Rh": [2.26, 2.26, 2.27, 2.27]}, "next_atom_beyond_those_A": 3.0, "Voronoi_volume_A3": 16.0, "from_the_nearest_Rh_site_A": 1.33, "Bader_charge_e": 0.22}, "emptiest_Rh_site_before_it_was_emptied": {"neighbours_A": {"Rh": [2.69, 2.69, 2.69, 2.69, 2.69, 2.69, 2.69, 2.69, 2.69, 2.69, 2.69, 2.69]}, "next_atom_beyond_those_A": 3.8, "Voronoi_volume_A3": 13.7}, "nearest_atom_to_that_site_now_A": 1.35, "P_to_that_A": 1.35, "over_the_lowest_form_eV": {"r²SCAN": 0.0}}], "lowest_form_over_the_lowest_state_of_P_here_eV": {"r²SCAN": 1.33, "PBEsol": 1.72, "RPBE": 1.25}, "main_hops": [{"hop": 1, "between_forms": ["A", "A"], "atoms_that_move_A": [["Rh", 2.58], ["Rh", 2.58], ["P", 1.9]], "P_at_the_top": {"neighbours_A": {"Rh": [2.22, 2.33, 2.33, 2.41, 2.41, 2.62, 2.67, 2.68]}, "next_atom_beyond_those_A": 2.91, "Voronoi_volume_A3": 12.1, "Bader_charge_e": 0.1}, "top_over_its_two_ends_eV": {"r²SCAN": [0.75, 0.75]}, "top_over_the_lowest_form_eV": {"r²SCAN": 0.75}}], "lowest_route_in_any_direction": {"hops_in_a_repeat": 2, "repeat_A": 3.8, "highest_hop": 1, "migration_barrier_eV": {"r²SCAN": 0.75, "PBEsol": 0.79, "RPBE": 0.65}}}, {"defect": "P as an interstitial, or on a site beside an interstitial Rh atom", "searched": {"PET-MAD": {"starts": 41, "forms": 2, "paths": 21}, "r²SCAN": {"forms": 2, "paths": 3}}, "forms": [{"form": "A", "P": {"neighbours_A": {"Rh": [2.15, 2.15, 2.15, 2.15, 2.15, 2.15]}, "next_atom_beyond_those_A": 3.33, "Voronoi_volume_A3": 9.9, "from_the_nearest_Rh_site_A": 1.9, "Bader_charge_e": 0.57}, "over_the_lowest_form_eV": {"r²SCAN": 0.0}}, {"form": "B", "P": {"neighbours_A": {"Rh": [2.06, 2.06, 2.06, 2.06]}, "next_atom_beyond_those_A": 3.16, "Voronoi_volume_A3": 11.9, "from_the_nearest_Rh_site_A": 1.64, "Bader_charge_e": 0.93}, "over_the_lowest_form_eV": {"r²SCAN": 2.03}}], "lowest_form_over_the_lowest_state_of_P_here_eV": {"r²SCAN": 1.03, "PBEsol": 1.43, "RPBE": 0.8}, "main_hops": [{"hop": 1, "between_forms": ["A", "B"], "atoms_that_move_A": [["P", 1.64]], "P_at_the_top": {"neighbours_A": {"Rh": [2.03, 2.03, 2.03, 2.19]}, "next_atom_beyond_those_A": 2.81, "Voronoi_volume_A3": 11.4, "Bader_charge_e": 0.9}, "top_over_its_two_ends_eV": {"r²SCAN": [2.13, 0.11]}, "top_over_the_lowest_form_eV": {"r²SCAN": 2.13}}], "lowest_route_in_any_direction": {"hops_in_a_repeat": 2, "repeat_A": 2.69, "highest_hop": 1, "migration_barrier_eV": {"r²SCAN": 2.13, "PBEsol": 2.21, "RPBE": 1.97}}}], "at_the_interface": [{"defect": "P on a site", "searched": {"PET-MAD": {"starts": 28, "forms": 12}, "r²SCAN": {"forms": 1}}, "forms": [{"form": "A", "P": {"height_A": -1.64, "neighbours_A": {"Rh": [2.35, 2.38, 2.39, 2.46, 2.46, 2.49, 2.75, 2.95, 2.96], "Ta": [2.61]}, "next_atom_beyond_those_A": 3.57, "Voronoi_volume_A3": 12.7, "from_the_nearest_Rh_site_A": 0.44, "Bader_charge_e": -0.23}, "over_the_lowest_form_eV": {"r²SCAN": 0.0}}], "lowest_form_over_the_lowest_state_of_P_here_eV": {"r²SCAN": 0.0, "PBEsol": 0.0, "RPBE": 0.0}}, {"defect": "P in place of Rh, with one Rh vacancy", "searched": {"PET-MAD": {"starts": 292, "forms": 281, "paths": 414}, "r²SCAN": {"forms": 27, "paths": 18, "further_tops_looked_at": 15}}, "forms": [{"form": "A", "P": {"height_A": -1.63, "neighbours_A": {"Rh": [2.22, 2.26, 2.27, 2.27, 2.37, 2.64], "Ta": [2.67]}, "next_atom_beyond_those_A": 3.31, "Voronoi_volume_A3": 12.9, "from_the_nearest_Rh_site_A": 0.58, "Bader_charge_e": 0.01}, "emptiest_Rh_site_before_it_was_emptied": {"height_A": -1.08, "neighbours_A": {"Rh": [2.58, 2.66, 2.66, 2.69, 2.75, 2.75, 2.76, 2.79, 2.88], "Ta": [2.67, 2.69, 3.06]}, "next_atom_beyond_those_A": 3.8, "Voronoi_volume_A3": 14.4}, "nearest_atom_to_that_site_now_A": 1.43, "P_to_that_A": 4.43, "host_atoms_well_off_their_sites": 8, "over_the_lowest_form_eV": {"r²SCAN": 0.0}}, {"form": "B", "P": {"height_A": -1.58, "neighbours_A": {"Rh": [2.26, 2.26, 2.28, 2.32, 2.36]}, "next_atom_beyond_those_A": 2.62, "Voronoi_volume_A3": 12.6, "from_the_nearest_Rh_site_A": 0.72, "Bader_charge_e": -0.04}, "emptiest_Rh_site_before_it_was_emptied": {"height_A": -1.13, "neighbours_A": {"Ta": [2.48, 3.06, 3.14], "Rh": [2.61, 2.62, 2.69, 2.7, 2.71, 2.75, 2.76, 2.77, 2.8]}, "next_atom_beyond_those_A": 3.75, "Voronoi_volume_A3": 14.5}, "nearest_atom_to_that_site_now_A": 1.62, "P_to_that_A": 4.8, "host_atoms_well_off_their_sites": 5, "over_the_lowest_form_eV": {"r²SCAN": 0.07}}, {"form": "C", "P": {"height_A": -1.63, "neighbours_A": {"Rh": [2.29, 2.29, 2.3, 2.32, 2.34, 2.51, 2.72], "Ta": [2.63]}, "next_atom_beyond_those_A": 3.23, "Voronoi_volume_A3": 12.0, "from_the_nearest_Rh_site_A": 0.62, "Bader_charge_e": -0.09}, "emptiest_Rh_site_before_it_was_emptied": {"height_A": -1.13, "neighbours_A": {"Ta": [2.48, 3.06, 3.14], "Rh": [2.61, 2.62, 2.69, 2.7, 2.71, 2.75, 2.76, 2.77, 2.8]}, "next_atom_beyond_those_A": 3.75, "Voronoi_volume_A3": 14.5}, "nearest_atom_to_that_site_now_A": 1.49, "P_to_that_A": 2.27, "host_atoms_well_off_their_sites": 5, "over_the_lowest_form_eV": {"r²SCAN": 0.13}}, {"form": "D", "P": {"height_A": -1.25, "neighbours_A": {"Rh": [2.23, 2.25, 2.31, 2.4, 2.4, 2.52]}, "next_atom_beyond_those_A": 2.84, "Voronoi_volume_A3": 12.3, "from_the_nearest_Rh_site_A": 0.63, "Bader_charge_e": -0.09}, "emptiest_Rh_site_before_it_was_emptied": {"height_A": -1.27, "neighbours_A": {"Ta": [2.46], "Rh": [2.62, 2.63, 2.64, 2.66, 2.66, 2.68, 2.7, 2.71, 2.72]}, "next_atom_beyond_those_A": 3.44, "Voronoi_volume_A3": 14.2}, "nearest_atom_to_that_site_now_A": 1.39, "P_to_that_A": 5.39, "host_atoms_well_off_their_sites": 5, "over_the_lowest_form_eV": {"r²SCAN": 0.32}}, {"form": "E", "P": {"height_A": -1.61, "neighbours_A": {"Rh": [2.24, 2.24, 2.25, 2.36, 2.4]}, "next_atom_beyond_those_A": 2.68, "Voronoi_volume_A3": 12.7, "from_the_nearest_Rh_site_A": 0.77, "Bader_charge_e": -0.01}, "emptiest_Rh_site_before_it_was_emptied": {"height_A": -1.13, "neighbours_A": {"Ta": [2.48, 3.06, 3.14], "Rh": [2.61, 2.62, 2.69, 2.7, 2.71, 2.75, 2.76, 2.77, 2.8]}, "next_atom_beyond_those_A": 3.75, "Voronoi_volume_A3": 14.5}, "nearest_atom_to_that_site_now_A": 1.55, "P_to_that_A": 4.9, "host_atoms_well_off_their_sites": 3, "over_the_lowest_form_eV": {"r²SCAN": 0.46}}], "lowest_form_over_the_lowest_state_of_P_here_eV": {"r²SCAN": 0.69, "PBEsol": 1.12, "RPBE": 0.63}, "main_hops": [{"hop": 1, "between_forms": ["one that isn't listed", "one that isn't listed"], "atoms_that_move_A": [["Rh", 1.23], ["Rh", 0.8]], "Rh_at_the_top": {"height_A": -1.23, "neighbours_A": {"Rh": [2.46, 2.55, 2.55, 2.62, 2.65, 2.68, 2.82], "Ta": [2.5]}, "next_atom_beyond_those_A": 3.2, "Voronoi_volume_A3": 14.8, "Bader_charge_e": -0.31}, "top_over_the_lowest_form_eV": {"r²SCAN": 1.12}}, {"hop": 2, "between_forms": ["E", "D"], "atoms_that_move_A": [["Rh", 1.86], ["P", 1.66], ["Rh", 1.6], ["Rh", 1.39], ["Rh", 1.14]], "P_at_the_top": {"height_A": -1.59, "neighbours_A": {"Rh": [2.19, 2.21, 2.25, 2.35, 2.5, 2.54, 2.64], "Ta": [2.83]}, "next_atom_beyond_those_A": 3.43, "Voronoi_volume_A3": 12.0, "Bader_charge_e": 0.01}, "top_over_its_two_ends_eV": {"r²SCAN": [0.75, 0.9]}, "top_over_the_lowest_form_eV": {"r²SCAN": 1.22}}], "lowest_route_along_[-101]": {"hops_in_a_repeat": 24, "repeat_A": {"[-101]": 10.75, "[1-21]": 0.0}, "highest_hop": 2, "migration_barrier_eV": {"r²SCAN": 1.22, "PBEsol": 1.15, "RPBE": 1.09}}, "lowest_route_along_[1-21]": {"hops_in_a_repeat": 24, "repeat_A": {"[-101]": 5.38, "[1-21]": 9.31}, "highest_hop": 2, "migration_barrier_eV": {"r²SCAN": 1.22, "PBEsol": 1.15, "RPBE": 1.09}}}, {"defect": "P as an interstitial, or on a site beside an interstitial Rh atom", "not_calculated": "The learned potential put this defect's forms, and any routes that it found, over 1 eV above another's."}], "result": {"in the perfect crystal": {"carried_in_r²SCAN_by": "P in place of Rh, with one Rh vacancy", "activation_energy_eV": {"r²SCAN": 2.07, "PBEsol": 2.51, "RPBE": 1.9}}, "along [-101]": {"carried_in_r²SCAN_by": "P in place of Rh, with one Rh vacancy", "activation_energy_eV": {"r²SCAN": 1.9, "PBEsol": 2.27, "RPBE": 1.72}}, "along [1-21]": {"carried_in_r²SCAN_by": "P in place of Rh, with one Rh vacancy", "activation_energy_eV": {"r²SCAN": 1.9, "PBEsol": 2.27, "RPBE": 1.72}}, "segregation_energy_eV_negative_if_bound": {"r²SCAN": -0.72, "PBEsol": -0.65, "RPBE": -0.69}, "easiest_top_over_the_lowest_state_in_the_perfect_crystal_eV": {"r²SCAN": 1.18, "PBEsol": 1.61, "RPBE": 1.03}, "easiest_direction_less_the_perfect_crystal_eV": {"r²SCAN": -0.17, "PBEsol": -0.25, "RPBE": -0.18}, "agreement": "The methods agree on the sign. In r²SCAN, PBEsol and RPBE the activation energy is lower along the interface. They span 0.08 eV, or 32% of the largest.", "with_the_segregation_energy_counted": {"about": "That difference plus the segregation energy is the change in the activation energy of the flux of P, while it's dilute and in equilibrium with the perfect crystal. A strongly bound one soon fills its sites, and then gains less.", "easiest_direction_less_the_perfect_crystal_eV": {"r²SCAN": -0.89, "PBEsol": -0.9, "RPBE": -0.87}, "agreement": "The methods agree on the sign. In r²SCAN, PBEsol and RPBE that flux has a lower activation energy along the interface. They span 0.03 eV, or 3% of the largest."}, "log10_rates": {"about": "The common logarithm of (kT/h) exp(−E/kT), per second, with that activation energy as E. The prefactor is assumed, and entropies and correlation are left out, so it may be off by a few powers of ten.", "at_100_C": {"easiest direction": {"r²SCAN": -12.8, "PBEsol": -17.8, "RPBE": -10.3, "spread": 7.5}, "perfect crystal": {"r²SCAN": -15.1, "PBEsol": -21.0, "RPBE": -12.8, "spread": 8.2}}, "at_400_C": {"easiest direction": {"r²SCAN": -1.1, "PBEsol": -3.8, "RPBE": 0.3, "spread": 4.1}, "perfect crystal": {"r²SCAN": -2.4, "PBEsol": -5.6, "RPBE": -1.1, "spread": 4.5}}}}, "structures": {"of": "P in place of Rh, with one Rh vacancy, at the interface, relaxed in r²SCAN", "cell_A": [[10.7495, 0.0, 0.0], [-5.3747, 9.3093, 0.0], [-5.3747, 3.1031, 24.1894]], "interface_at_z_A": 12.09, "symbols": "N N N N N N N N N N N N N Ta Ta Ta Ta Ta Ta Ta Ta Ta Ta Ta Ta Ta Rh Rh Rh Rh Rh Rh Rh Rh Rh Rh Rh Rh Rh Rh Rh Rh Ta Ta Ta Ta Ta Ta Ta Ta Ta Ta Ta Ta Ta N N N N N N N N N N N N N Ta Ta Ta Ta Ta Ta Ta Ta Ta Ta Ta Ta Ta N N N N N N N N N N N N N Ta Ta Ta Ta Ta Ta Ta Ta Ta Ta Ta Ta Ta Rh Rh Rh Rh Rh Rh Rh Rh Rh Rh Rh Rh Rh Rh Rh Rh Rh Rh Rh Rh Rh Rh Rh Rh Rh Rh Rh Rh Rh Rh Rh Rh Rh Rh Rh Rh Rh Rh Rh Rh Rh Rh Rh Rh Rh Rh Rh Rh Rh Rh Rh Rh Rh Rh Rh Rh Rh Rh Rh Rh Rh Rh Rh Rh Rh Rh Rh Rh Rh Rh Rh Rh Rh Rh Rh Rh Rh Rh P", "lowest_form_A": [[-4.19, 4.28, 20.4], [-6.25, 6.43, 20.37], [3.67, 3.55, 20.37], [2.47, 8.57, 20.37], [1.62, 5.72, 20.35], [0.8, 2.88, 20.37], [0.4, 10.71, 20.4], [-0.43, 7.85, 20.37], [-1.28, 5.03, 20.37], [-7.46, 11.48, 20.4], [-2.5, 10.01, 20.39], [-3.35, 7.15, 20.39], [-5.4, 9.31, 20.39], [-2.53, 3.9, 21.87], [-4.65, 5.93, 21.86], [5.28, 3.03, 21.87], [-6.62, 8.07, 21.86], [3.23, 5.2, 21.83], [-2.97, 11.68, 21.86], [-8.63, 10.22, 21.87], [1.27, 7.37, 21.83], [0.37, 4.59, 21.83], [-5.81, 11.04, 21.86], [-0.8, 9.49, 21.86], [-1.66, 6.72, 21.86], [-3.75, 8.82, 21.84], [0.38, 0.38, 0.05], [-6.38, 5.85, 24.04], [-7.96, 8.1, 24.03], [-3.88, 7.31, 0.05], [3.0, 0.16, 0.05], [-3.61, 5.72, 24.09], [-5.05, 8.05, 24.04], [-6.5, 10.25, 24.09], [0.36, 3.27, 24.04], [-1.03, 5.54, 24.03], [-2.44, 8.08, 24.04], [-3.77, 10.33, 24.04], [3.1, 3.51, 24.03], [1.62, 5.72, 23.97], [0.14, 8.04, 24.04], [-1.14, 10.49, 24.09], [-2.55, 3.8, 13.23], [-4.6, 6.0, 13.16], [5.3, 3.07, 13.23], [-6.64, 8.13, 13.23], [3.31, 5.22, 13.18], [2.42, 2.34, 13.25], [2.01, 10.25, 13.14], [1.21, 7.36, 13.16], [0.42, 4.47, 13.21], [-0.45, 1.65, 13.24], [-0.91, 9.5, 13.25], [-1.73, 6.71, 13.14], [-3.78, 8.83, 13.24], [-4.18, 4.28, 14.68], [4.51, 6.43, 14.68], [3.68, 3.55, 14.7], [2.43, 8.57, 14.65], [1.63, 5.7, 14.66], [0.78, 2.83, 14.72], [0.37, 10.7, 14.68], [-0.46, 7.84, 14.67], [-1.28, 4.98, 14.66], [-2.12, 2.12, 14.69], [-2.53, 9.99, 14.72], [-3.35, 7.14, 14.68], [-5.42, 9.3, 14.72], [-2.52, 3.8, 16.09], [-4.59, 5.94, 16.08], [5.34, 3.08, 16.1], [-6.66, 8.1, 16.09], [3.27, 5.23, 16.08], [2.44, 2.36, 16.11], [2.03, 10.24, 16.08], [1.2, 7.38, 16.07], [0.37, 4.51, 16.08], [-5.83, 10.96, 16.11], [-0.86, 9.52, 16.1], [-1.69, 6.66, 16.07], [-3.76, 8.81, 16.11], [-4.17, 4.28, 17.53], [-6.24, 6.42, 17.52], [3.69, 3.56, 17.53], [2.44, 8.58, 17.52], [1.62, 5.71, 17.51], [0.79, 2.85, 17.54], [0.38, 10.72, 17.54], [-0.45, 7.85, 17.52], [-1.28, 5.0, 17.52], [-7.48, 11.44, 17.54], [-2.51, 10.0, 17.55], [-3.34, 7.14, 17.53], [-5.41, 9.29, 17.55], [-2.52, 3.81, 18.98], [-4.59, 5.95, 18.97], [5.34, 3.08, 18.98], [-6.65, 8.1, 18.97], [3.27, 5.23, 18.95], [-2.92, 11.68, 18.97], [-8.71, 10.25, 18.97], [1.21, 7.38, 18.95], [0.38, 4.53, 18.96], [-5.82, 10.97, 18.98], [-0.85, 9.53, 18.97], [-1.69, 6.67, 18.96], [-3.75, 8.82, 18.98], [-3.74, 8.84, 2.24], [0.3, 1.91, 2.18], [-1.09, 4.21, 2.14], [-2.45, 6.5, 2.18], [-1.01, 8.8, 2.18], [3.01, 1.81, 2.17], [1.64, 4.18, 2.13], [0.28, 6.5, 2.13], [1.68, 8.86, 2.13], [5.7, 1.84, 2.13], [4.32, 4.14, 2.14], [2.97, 6.52, 2.13], [4.34, 8.89, 2.18], [8.36, 1.9, 2.14], [6.98, 4.17, 2.14], [5.62, 6.48, 2.19], [-2.38, 8.06, 4.38], [1.64, 1.1, 4.37], [0.31, 3.45, 4.35], [-1.04, 5.75, 4.36], [0.31, 8.06, 4.34], [4.33, 1.08, 4.34], [2.97, 3.41, 4.35], [1.64, 5.74, 4.33], [3.0, 8.06, 4.34], [7.03, 1.08, 4.32], [5.66, 3.42, 4.33], [4.31, 5.73, 4.36], [-5.08, 8.07, 4.38], [-1.03, 1.11, 4.35], [-2.38, 3.44, 4.34], [-3.74, 5.74, 4.37], [-1.02, 7.3, 6.56], [-2.4, 9.64, 6.54], [1.63, 2.65, 6.56], [0.3, 4.97, 6.6], [1.66, 7.28, 6.52], [0.3, 9.63, 6.49], [4.32, 2.66, 6.51], [2.97, 4.97, 6.55], [4.34, 7.28, 6.55], [2.99, 9.62, 6.5], [7.03, 2.66, 6.47], [5.68, 4.98, 6.53], [-3.7, 7.3, 6.56], [-5.09, 9.63, 6.55], [-1.03, 2.67, 6.52], [-2.37, 4.97, 6.58], [0.34, 6.55, 8.78], [-1.06, 8.91, 8.71], [2.99, 1.9, 8.72], [1.66, 4.18, 8.81], [3.0, 6.55, 8.75], [1.61, 8.86, 8.66], [5.66, 1.9, 8.61], [4.34, 4.23, 8.69], [-5.02, 6.54, 8.73], [4.33, 8.83, 8.72], [8.35, 1.89, 8.62], [-3.76, 4.2, 8.73], [-2.32, 6.56, 8.76], [-3.74, 8.88, 8.77], [0.26, 1.85, 8.75], [-1.06, 4.18, 8.92], [2.08, 5.61, 11.02], [-0.09, 10.82, 11.17], [3.32, 3.29, 11.02], [4.57, 6.7, 11.1], [2.5, 8.26, 11.11], [5.59, 4.35, 11.01], [-2.8, 4.99, 11.02], [-3.51, 7.45, 11.05], [-5.42, 9.4, 11.14], [-1.8, 2.48, 11.16], [-0.42, 5.54, 11.11], [-0.54, 8.09, 11.13], [-2.66, 9.98, 11.14], [0.83, 2.83, 11.17], [1.97, 10.36, 10.47]], "top_of_the_easiest_route_A": [[-4.19, 4.28, 20.4], [-6.25, 6.43, 20.37], [3.67, 3.55, 20.37], [2.47, 8.57, 20.37], [1.62, 5.72, 20.35], [0.8, 2.88, 20.37], [0.4, 10.71, 20.4], [-0.43, 7.85, 20.37], [-1.28, 5.03, 20.37], [-7.46, 11.48, 20.4], [-2.5, 10.01, 20.39], [-3.35, 7.15, 20.39], [-5.4, 9.31, 20.39], [-2.53, 3.9, 21.87], [-4.65, 5.93, 21.86], [5.28, 3.03, 21.87], [-6.62, 8.07, 21.86], [3.23, 5.2, 21.83], [-2.97, 11.68, 21.86], [-8.63, 10.22, 21.87], [1.27, 7.37, 21.83], [0.37, 4.59, 21.83], [-5.81, 11.04, 21.86], [-0.8, 9.49, 21.86], [-1.66, 6.72, 21.86], [-3.75, 8.82, 21.84], [0.38, 0.38, 0.05], [-6.38, 5.85, 24.04], [-7.96, 8.1, 24.03], [-3.88, 7.31, 0.05], [3.0, 0.16, 0.05], [-3.61, 5.72, 24.09], [-5.05, 8.05, 24.04], [-6.5, 10.25, 24.09], [0.36, 3.27, 24.04], [-1.03, 5.54, 24.03], [-2.44, 8.08, 24.04], [-3.77, 10.33, 24.04], [3.1, 3.51, 24.03], [1.62, 5.72, 23.97], [0.14, 8.04, 24.04], [-1.14, 10.49, 24.09], [-2.6, 3.88, 13.2], [-4.67, 5.99, 13.18], [5.22, 3.13, 13.17], [-6.75, 8.1, 13.17], [3.16, 5.24, 13.26], [2.34, 2.44, 13.24], [1.92, 10.22, 13.13], [1.13, 7.4, 13.24], [0.28, 4.57, 13.24], [-0.54, 1.73, 13.2], [-0.96, 9.52, 13.2], [-1.75, 6.69, 13.25], [-3.82, 8.79, 13.24], [-4.24, 4.31, 14.67], [4.45, 6.46, 14.68], [3.63, 3.58, 14.7], [2.39, 8.61, 14.67], [1.56, 5.74, 14.72], [0.74, 2.89, 14.7], [0.31, 10.74, 14.64], [-0.5, 7.89, 14.7], [-1.34, 5.03, 14.72], [-2.17, 2.16, 14.65], [-2.58, 10.03, 14.69], [-3.4, 7.17, 14.7], [-5.46, 9.33, 14.65], [-2.57, 3.82, 16.09], [-4.63, 5.97, 16.08], [5.3, 3.1, 16.08], [-6.69, 8.13, 16.08], [3.23, 5.26, 16.1], [2.4, 2.39, 16.1], [1.99, 10.27, 16.07], [1.16, 7.41, 16.1], [0.33, 4.54, 16.11], [-5.87, 10.99, 16.08], [-0.9, 9.55, 16.09], [-1.73, 6.69, 16.11], [-3.8, 8.84, 16.1], [-4.2, 4.29, 17.53], [-6.26, 6.45, 17.53], [3.66, 3.57, 17.53], [2.42, 8.6, 17.52], [1.59, 5.73, 17.54], [0.76, 2.86, 17.54], [0.36, 10.74, 17.53], [-0.48, 7.88, 17.54], [-1.31, 5.01, 17.54], [-7.51, 11.46, 17.53], [-2.54, 10.02, 17.54], [-3.38, 7.16, 17.54], [-5.44, 9.32, 17.53], [-2.54, 3.82, 18.98], [-4.6, 5.96, 18.97], [5.33, 3.09, 18.97], [-6.66, 8.12, 18.96], [3.26, 5.24, 18.96], [-2.94, 11.69, 18.97], [-8.72, 10.26, 18.97], [1.2, 7.4, 18.96], [0.36, 4.53, 18.96], [-5.84, 10.98, 18.97], [-0.87, 9.54, 18.97], [-1.71, 6.68, 18.97], [-3.77, 8.83, 18.97], [-3.69, 8.8, 2.25], [0.36, 1.88, 2.18], [-1.02, 4.17, 2.14], [-2.4, 6.46, 2.18], [-0.96, 8.76, 2.17], [3.06, 1.78, 2.17], [1.7, 4.15, 2.13], [0.33, 6.46, 2.12], [1.73, 8.82, 2.12], [5.75, 1.8, 2.13], [4.37, 4.1, 2.14], [3.03, 6.48, 2.13], [4.4, 8.85, 2.18], [8.43, 1.86, 2.13], [7.04, 4.13, 2.14], [5.67, 6.44, 2.19], [-2.32, 8.0, 4.38], [1.72, 1.04, 4.39], [0.4, 3.37, 4.36], [-0.96, 5.68, 4.33], [0.39, 8.0, 4.32], [4.41, 1.03, 4.35], [3.07, 3.36, 4.36], [1.72, 5.68, 4.35], [3.07, 8.01, 4.34], [7.12, 1.04, 4.3], [5.74, 3.36, 4.33], [4.39, 5.67, 4.36], [-5.01, 8.0, 4.39], [-0.95, 1.04, 4.35], [-2.3, 3.37, 4.32], [-3.68, 5.68, 4.36], [-0.93, 7.2, 6.49], [-2.28, 9.55, 6.54], [1.76, 2.56, 6.59], [0.42, 4.88, 6.55], [1.74, 7.23, 6.52], [0.43, 9.58, 6.46], [4.44, 2.58, 6.56], [3.1, 4.9, 6.57], [4.43, 7.21, 6.56], [3.1, 9.56, 6.5], [7.15, 2.59, 6.48], [5.79, 4.9, 6.55], [-3.62, 7.21, 6.59], [-4.96, 9.54, 6.57], [-0.92, 2.57, 6.52], [-2.26, 4.89, 6.52], [0.45, 6.42, 8.73], [-0.8, 8.73, 8.6], [3.2, 1.81, 8.82], [1.82, 4.1, 8.81], [3.08, 6.45, 8.73], [1.78, 8.78, 8.64], [5.9, 1.8, 8.62], [4.51, 4.14, 8.75], [-4.92, 6.43, 8.86], [4.44, 8.75, 8.71], [8.53, 1.78, 8.68], [-3.52, 4.09, 8.72], [-2.17, 6.36, 8.72], [-3.55, 8.71, 8.82], [0.45, 1.74, 8.78], [-0.84, 4.06, 8.73], [1.49, 5.7, 11.14], [-0.39, 7.6, 11.12], [3.38, 3.56, 11.14], [4.04, 6.18, 11.1], [-0.14, 10.82, 11.09], [6.13, 4.59, 11.04], [-5.23, 8.12, 11.03], [-6.42, 10.31, 10.87], [-8.44, 8.43, 11.13], [-3.05, 2.52, 11.1], [-1.43, 4.97, 11.16], [-3.06, 7.02, 11.06], [-3.6, 10.32, 11.13], [0.59, 3.25, 11.05], [-1.79, 9.26, 10.51]]}, "notes_on_the_results": {"doubts": ["For P in place of Rh, with one Rh vacancy, at the interface: the host can rebuild around it into a structure that is 0.48 eV lower in r²SCAN, at the relaxations' settings. That was set aside, so its forms here are only metastable, and a route through rebuilt ones might have a lower top."]}, "run_times": ["search for forms and paths on the learned potential PET-MAD, 23 runs (107 to 187 atoms): 2 to 2,491 s each on 8 vCPUs (AMD EPYC, Intel Xeon).", "search for forms and paths on the learned potential PET-MAD, 2 runs (186 to 188 atoms): 5,398 to 7,203 s each on 16 vCPUs (Intel Xeon).", "force constants on the learned potential PET-MAD, from which DFT's optimiser starts, 15 runs (186 to 187 atoms): 60 to 393 s each on 8 vCPUs (AMD EPYC, Intel Xeon).", "r²SCAN relaxations of forms, paths and saddles in the DFT code, 16 runs (186 to 187 atoms): 23 to 368 s each on one H100.", "r²SCAN single point, with a search for lower electronic states, in the DFT code, 15 runs (107 to 187 atoms): 36 to 113 s each on one H100.", "PBEsol stresses of the perfect crystal, for its lattice, in the DFT code (1 atoms): 6 s on 16 vCPUs (AMD EPYC).", "PBEsol single point, with a search for lower electronic states, in the DFT code, 8 runs (107 to 187 atoms): 21 to 51 s each on one H100.", "RPBE stresses of the perfect crystal, for its lattice, in the DFT code (1 atoms): 5 s on 16 vCPUs (AMD EPYC).", "RPBE single point, with a search for lower electronic states, in the DFT code, 8 runs (107 to 187 atoms): 23 to 60 s each on one H100.", "r²SCAN single point, with a search for lower electronic states, in the DFT code (187 atoms): 94 s on one H200.", "PBEsol single point, with a search for lower electronic states, in the DFT code, 2 runs (108 to 187 atoms): 21 to 45 s each on one H200.", "RPBE single point, with a search for lower electronic states, in the DFT code, 2 runs (108 to 187 atoms): 22 to 50 s each on one H200.", "r²SCAN relaxations of forms, paths and saddles in the DFT code, 11 runs (107 to 109 atoms): 195 to 2,168 s each on 8 vCPUs (AMD EPYC, Intel Xeon)."]}